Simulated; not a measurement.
{"formula": "Y2PdPt3Ga4", "space_group": "P-4m2", "property": "plasma frequency and Fermi velocity", "method": {"name": "r²SCAN", "program": "The DFT code and BoltzTraP2 26.3.1", "known_error": "In our tests on 28 metals, its plasma frequencies missed the measured ones by 13% in the median and were mostly too high, most of all in the magnets Fe and FeSn, at 1.7 and 2.6 times the measured."}, "notes": ["BoltzTraP2 interpolated the bands from 720 irreducible k-points. The sums over the Fermi surface are at 300 K, without spin–orbit coupling. The plasma frequency is Drude's, unscreened. All electrons are taken to have one mean free path λ, which isn't calculated. Correlations that make electrons heavier are left out."], "values": {"plasma_frequency_eV": 4.22, "rms_fermi_velocity_1e5_m_per_s": 4.99, "resistivity_times_mean_free_path_1e-16_ohm_m2": 15.0, "lowest_plasma_frequency_eV": 2.51, "highest_plasma_frequency_eV": 4.85, "resistivity_times_mean_free_path_along_best_axis_1e-16_ohm_m2": 11.4, "resistivity_times_mean_free_path_along_worst_axis_1e-16_ohm_m2": 40.7}, "structure": {"cell": {"a": 4.137, "c": 10.693}, "sites": [["Y", "2g", 0, 0.5, 0.2582], ["Pd", "1a", 0, 0, 0], ["Pt", "1b", 0.5, 0.5, 0], ["Pt", "2g", 0, 0.5, 0.6389], ["Ga", "1c", 0.5, 0.5, 0.5], ["Ga", "1d", 0, 0, 0.5], ["Ga", "2g", 0, 0.5, 0.867]], "relaxed_in": "r²SCAN", "starting_structure": "a calculated one from the Alexandria database"}, "ground_state": {"method": "r²SCAN", "program": "dft", "energy_above_hull_meV_per_atom": 12, "magnetic_order": "none"}, "notes_on_the_results": {"notes": ["The plasma frequency is 4.85 eV in the ab plane and 2.51 along c, with a root mean square of 4.22. On their own k-mesh, these sums have 0.50 states per eV and atom at the Fermi level.", "The resistivity times λ is 11.4 × 10⁻¹⁶ Ω m² in the ab plane and 40.7 along c, with a harmonic mean of 15.0."]}, "run_times": {"this_property": ["r²SCAN single point with band energies (10 atoms, 256 k-points, bands at 50 k-points): 26 s on 4 vCPUs (AMD EPYC).", "r²SCAN single point with band energies, 6 runs (10 atoms, 256 k-points): from 16 s (bands at 126 k-points) to 30 s (bands at 320 k-points) on 16 vCPUs (AMD EPYC), summing to 2.5 min.", "BoltzTraP2, band interpolation and Boltzmann transport, 4 runs (10 atoms, 9 bands): from 4 s (50 irreducible k-points) to 8 s (720 irreducible k-points) on 4 vCPUs (Intel Xeon), summing to 22 s.", "Together these used 43 vCPU-minutes."]}}